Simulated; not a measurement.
{"formula": "LiMnFeO4", "space_group": "Imma", "property": "relaxed structure and formation energy", "method": {"name": "r²SCAN+U (U = 1.7 eV on Mn and 2.5 eV on Fe)", "program": "dft", "known_error": "On oxides and halides with a U in our tests, it missed measured formation enthalpies by 0.03 eV per atom and volumes by 1% on average. Its competing phases and elements may have used any of our builds. Put on one zero, their energies agreed within 0.13 meV per atom in nine of ten, but about one magnetic run in fifty ended in another state."}, "notes": ["A learned potential took the relaxation's first steps, and DFT finished it. No distortion of lower symmetry was looked for, except any that an order of spins or orbitals brings, so the crystal may be unstable against one.", "The hull is built from a list of measured and predicted phases of these elements, in the same method. Most of those were relaxed by a learned potential and then loosely by DFT, which in a few left the potential's cell as it was.", "The energies of the metals with a U, and of O₂, F₂ and Cl₂, each have a shift that is fitted to measured formation enthalpies.", "A label such as O1 counts that element's sites, in the structure's order.", "The formation energy is relative to bcc Li, Mn's fitted energy, Fe's fitted energy and O₂'s fitted energy.", "The relaxed crystal is itself among the listed phases, one from the Materials Project.", "In our tests on oxides, the gap in r²SCAN with a U missed measured ones by 0.5 eV on average, and was about as often too wide as too narrow.", "r²SCAN+U can choose the wrong magnetic order, or give one to a crystal that really has none."], "values": {"formation_energy_eV_per_atom": -1.939, "energy_above_hull_meV_per_atom": 19, "band_gap_eV": 1.21, "gap_is_direct": false, "least_direct_gap_eV": 2.11, "density_g_per_cm3": 4.26, "volume_Å3_per_atom": 10.11, "magnetic_order": "ferrimagnetic", "kind_of_order_is_decided_in_this_method": true, "net_moment_μB_per_formula_unit": 2.0, "dimensions_of_bonding": 3, "is_polar": false, "nearest_neighbours_Å": {"Mn–O": 1.9, "Li–O": 1.91, "Fe–O": 2.0}, "neighbours": {"Li": "4 O (2 at 1.91 and 2 at 2.04 Å) [LiO₄ tetrahedron]", "Mn": "6 O (2 at 1.90 and 4 at 1.93 Å) [MnO₆ octahedron, angles 83 to 97°]", "Fe": "6 O (4 at 2.00 and 2 at 2.05 Å) [FeO₆ octahedron, angles 81 to 99°]", "O1": "2 Mn at 1.93 Å, 1 Li at 2.04 Å and 1 Fe at 2.05 Å", "O2": "1 Mn at 1.90 Å, 1 Li at 1.91 Å and 2 Fe at 2.00 Å"}, "shortest_distances_of_other_pairs_Å": {"Mn–Mn": 2.88, "Mn–Fe": 2.93, "Fe–Fe": 2.95, "Li–Mn": 3.36, "Li–Fe": 3.37, "Li–Li": 3.52}, "lowest_mixture_of_other_formulas": [{"formula": "Li4Mn5O12", "space_group": "C2/c", "share_of_atoms": 0.6, "formation_energy_eV_per_atom": -2.07, "structure_is_from": "the Materials Project"}, {"formula": "LiFe5O8", "space_group": "P4_332", "share_of_atoms": 0.4, "formation_energy_eV_per_atom": -1.789, "structure_is_from": "the Materials Project"}], "energy_above_that_mixture_meV_per_atom": 19}, "structure": {"cell": {"a": 5.757, "b": 5.905, "c": 8.33}, "sites": [["Li", "4e", 0, 0.25, 0.6148], ["Mn", "4c", 0.25, 0.25, 0.25], ["Fe", "4a", 0, 0, 0], ["O", "8h", 0, 0.0335, 0.2451], ["O", "8i", 0.2334, 0.25, 0.0223]], "relaxed_in": "r²SCAN+U (U = 1.7 eV on Mn and 2.5 eV on Fe)", "before_relaxation": {"source": "a calculated one from the Materials Project", "space_group": "Imma", "cell": {"a": 5.878, "b": 5.965, "c": 8.477}, "sites": [["Li", "4e", 0, 0.25, 0.614], ["Mn", "4c", 0.25, 0.25, 0.25], ["Fe", "4a", 0, 0, 0], ["O", "8h", 0, 0.0305, 0.2432], ["O", "8i", 0.232, 0.25, 0.021]]}}, "notes_on_the_results": {"notes": ["Through its 4 O, Li shares corners with 6 Mn and 6 Fe. Through its 6 O, Mn shares edges with 2 Mn and 4 Fe, and corners with 6 Li. Through its 6 O, Fe shares edges with 4 Mn and 2 Fe, and corners with 6 Li.", "Another structure of this formula, one from the Materials Project in space group P4_322, lies 13 meV per atom above the crystal.", "Occupations of the d shells' natural orbitals, out of 1 for each spin, with U = 2.5 eV on Fe and 1.7 eV on Mn: Mn, majority 0.99 × 3, 0.51, 0.49 and minority 0.32 × 2, 0.13 × 2, 0.10; Fe, majority 1.00 × 3, 0.99 × 2 and minority 0.30, 0.26, 0.09, 0.07, 0.06.", "The band gap runs from the top of the valence bands at the zone-boundary point k = (0, 0, 1) in the majority spin to the bottom of the conduction bands at a point near k = (0.44, 0.52, 0) in the other. The least direct gap within one spin lies at the zone-boundary point k = (0, 0, 1). Here k is in the reciprocal axes of the conventional cell."]}, "run_times": {"relaxation_and_ground_state": ["r²SCAN+U single point, 17 runs: from 7 s (14 atoms, 48 k-points, light settings) to 1.7 min (14 atoms, 300 k-points, spin-polarised) on 4 vCPUs, summing to 5.6 min.", "r²SCAN+U relaxation, 3 runs (14 atoms, spin-polarised): from 18 s (5×5×5 k-mesh, 5 steps) to 20 s (4×4×4 k-mesh, 5 steps) on 4 vCPUs (Intel Xeon), summing to 58 s.", "r²SCAN+U search for the lowest filling of the orbitals (14 atoms, 16 k-points, spin-polarised, light settings): 52 s on 4 vCPUs (Intel Xeon Platinum 8375C).", "r²SCAN+U single point with band energies, 3 runs (14 atoms, 300 k-points, spin-polarised): from 18 s (bands at 93 k-points) to 28 s (bands at 34 k-points) on 4 vCPUs, summing to 64 s.", "Together these used 34 vCPU-minutes."]}}